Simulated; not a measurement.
{"formula": "CaSO4·2H2O", "space_group": "C2/c", "property": "band gap", "method": {"name": "HSE06, without phonons or spin–orbit coupling, but for the values that name the coupling", "program": "dft"}, "notes": ["HSE06's band edges were sought on its k-mesh, at points where the ground state's bands lie at or near their edges, and where its own levels pointed to a narrower gap. So a place that symmetry doesn't fix is usually taken from those bands, and is only rough.", "Coordinates of k are in the reciprocal axes of the conventional cell."], "caution": "The crystal's structure or ground state is in some doubt; see the notes after the results.", "values": {"band_gap_eV": 7.89, "gap_type": "indirect, but nearly direct", "valence_top_at": "near k = (0, 0.5, 0)", "conduction_bottom_at": "Γ", "least_direct_gap_eV": 7.9, "least_direct_gap_at": "Γ", "band_gap_with_spin_orbit_eV": 7.89}, "structure": {"cell": {"a": 6.224, "b": 15.019, "c": 5.647, "beta": 115.06}, "sites": [["Ca", "4e", 0, 0.1681, 0.25], ["H", "8f", 0.2366, 0.4133, 0.244], ["H", "8f", 0.2492, 0.0024, 0.5886], ["S", "4e", 0, 0.6731, 0.25], ["O", "8f", 0.0866, 0.2712, 0.5929], ["O", "8f", 0.2036, 0.3827, 0.9205], ["O", "8f", 0.2195, 0.0662, 0.5775]], "relaxed_in": "r²SCAN+rVV10", "starting_structure": "a measured one from the Crystallography Open Database"}, "ground_state": {"method": "r²SCAN+rVV10", "program": "dft", "energy_above_hull_meV_per_atom": 2, "band_gap_eV": 6.56, "magnetic_order": "none"}, "notes_on_the_results": {"notes": ["At their nearest, the two edges' k-points lie 0.21 Å⁻¹ apart.", "Spin–orbit coupling doesn't change the gap in r²SCAN on this structure, and so is taken not to change HSE06's.", "The remaining notes are on the crystal's structure and ground state.", "Learned potentials relaxed some other structures of this formula and put them higher, and DFT didn't calculate them, so one may still be lower."], "on_the_method": {"known_error": "In our tests on 19 crystals other than halides to which it gave over 6 eV, HSE06 missed the measured gap, mostly an edge of absorption, by 0.65 eV on average, and was usually too narrow."}}, "run_times": {"this_property": ["HSE06 single point with band energies (24 atoms, 24 k-points, bands at 5 k-points): 13 s on 16 vCPUs (AMD EPYC).", "r²SCAN single point (24 atoms, 40 k-points): 8 s on 4 vCPUs (AMD EPYC).", "r²SCAN single point (24 atoms, 192 k-points): 7 s on 16 vCPUs (AMD EPYC).", "r²SCAN single point with band energies, 2 runs (24 atoms, 40 k-points): 7 s (bands at 29 k-points) and 8 s (bands at 97 k-points) on 16 vCPUs (AMD EPYC).", "r²SCAN+SOC single point with band energies (24 atoms, 40 k-points, with a search for the band edges over many further k-points): 15 s on 16 vCPUs (AMD EPYC).", "Together these used 14 vCPU-minutes.", "Of these, the runs added for a study of the band edges with spin–orbit coupling (methods run: r²SCAN, r²SCAN+SOC) used 10 vCPU-minutes.", "A calculation may also rest on runs that weren't added for it."]}}